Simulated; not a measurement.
{"formula": "TbAuGe", "space_group": "P6_3mc", "property": "surface energy and work function", "of": {"face": "(1 0 -1 0)", "termination": "half a plane of Tb, with AuGe at 1.28 Å beneath it as cut"}, "method": {"name": "r²SCAN on a slab", "program": "our DFT code", "known_error": "In our r²SCAN tests, work functions were 0.2 eV too low on average and up to 0.7 (37 faces of 16 crystals), and five elements' mean surface energies within 21% of measurement; compounds' are untested."}, "notes": ["The surface stress is rough: in our test on one face of a metal, it went from 0.8 to 1.9 N/m with the mesh and the thickness.", "The cut leaves half of one plane on each side, and a face that ends in a whole plane can have very different values.", "The cut breaks 18.3 Tb–Au (3.01 to 3.31 Å), 18.3 Tb–Ge (2.99 to 3.34 Å), 6.1 Au–Ge (2.62 Å) and 6.1 Tb–Tb (3.70 Å) bonds per nm², for the two new faces together.", "The slab is bare and stoichiometric. A learned potential (PET-OMat) chose its cut and starting positions, from which r²SCAN relaxed it. A reconstruction may have been missed, and no other thickness was tried.", "The values leave out spin–orbit coupling.", "The remaining notes are on the crystal's structure and ground state.", "Tb is calculated as trivalent, with its 4f electrons held in the core, so their moment and levels are left out. Its PAW file is pslibrary's, regenerated with an added f projector that was set by agreement with VASP.", "The ground state's values with spin–orbit coupling are our DFT code's without it, plus the changes that VASP finds in r²SCAN, since our DFT code can't add it with our PAW files that hold 4f electrons in the core."], "values": {"surface_energy_J_per_m2": 1.5, "work_function_eV": 2.4, "tensile_surface_stress_averaged_over_directions_N_per_m": -0.9, "outer_atoms_move_out_from_slab_middle_A": {"Tb": -0.42}}, "structure": {"cell": {"a": 4.429, "c": 7.402}, "sites": [["Tb", "2a", 0, 0, 0], ["Au", "2b", "1/3", "2/3", 0.215], ["Ge", "2b", "1/3", "2/3", 0.791]], "relaxed_in": "r²SCAN", "starting_structure": "a calculated one from the Materials Project", "slab": {"atoms": 24, "thickness_A": 15.3, "surface_cell": {"a": 4.43, "b": 7.4, "gamma": 90.0}}}, "ground_state": {"method": "r²SCAN", "program": "our DFT code", "energy_above_hull_meV_per_atom": 0, "magnetic_order_without_4f_moments": "none"}, "notes_on_the_results": {"notes": ["Another cut of this face gives 1.52 J/m²."]}, "run_times": {"this_property": ["The learned potential PET-OMat, first guess at the structure, which DFT may not use (6 atoms): 12 s on 4 vCPUs (AMD EPYC).", "The learned potential PET-OMat, screening and relaxations of candidate slabs, 3 runs (at most 112 atoms): from 32 s (1 face) to 3.6 min (12 faces) on 16 vCPUs (AMD EPYC), summing to 4.8 min.", "Our DFT code, r²SCAN relaxation in a fixed cell, 6 runs (cell with vacuum): from 20 s (12 atoms, 81 k-points, 4 steps) to 6.8 min (60 atoms, 20 k-points, 6 steps) on 16 vCPUs (Intel Xeon), summing to 15 min.", "Our DFT code, r²SCAN single point, 7 runs: from 50 s (12 atoms, 936 k-points) to 7.5 min (60 atoms, 42 k-points, cell with vacuum) on 16 vCPUs (Intel Xeon), summing to 18 min.", "Our DFT code, r²SCAN single point, 4 runs: from 25 s (6 atoms, 1,521 k-points) to 3.1 min (6 atoms, 1,950 k-points) on 4 vCPUs (Intel Xeon), summing to 6.2 min.", "Together these used 10 vCPU-hours.", "These runs were for 6 cuts of its faces together."]}}